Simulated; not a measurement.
{"material": "amorphous SiO₂/largely crystalline HfO₂ with an oxide layer of 50% Ga and 50% Sn, at 3.6×10¹⁴ cations/cm²", "family": "thinner and thicker dipole layers between amorphous silica and largely crystalline hafnia", "design": {"dopant": "Sn", "codopant": "Ga", "share": 50, "cations": 4}, "added_cations_1e14_per_cm2": {"Ga": 1.81, "Sn": 1.81}, "method": "Learned potentials made this structure. NEP89 quenched the two films, and PET-MAD relaxed them, and then, with every mass set to 25 u, melted the middle of the stack at 5000 K, held it at 3200 K for 4.5 ps, cooled it to 1400 K in 9 ps and then to 100 K, and relaxed it. r²SCAN at 500 eV (PAW, Γ point, dipole correction) then relaxed it for up to 12 steps, towards 0.12 eV/Å. Atoms tagged 0 stayed where the potentials put them, and those tagged 2 moved as one body. The undoped stacks' and crystalline oxides' values were calculated beforehand in the DFT code, with the same PAW files. A threshold shift is the vacuum step of a blank, which is the same stack with a layer of HfO₂, less this stack's. The blank's layer has as many cations as this one. What HSE06 adds to the blank is taken from a blank with eight. No cell was tested for whether bonds still join the silica to the hafnia.", "check_against_measurements": "At this dose the method failed its check. With La, Al and Y, mean shifts from the blank were 0.165 V off, where predicting no shift gives 0.166, though the three came out in the measured order. From the stack with no layer, which wasn't the check's zero, they were 0.05 V off. The measured values were interpolated or scaled from other doses, and the other elements and quantities are unchecked at this one. No measured shift was compared for Ga. No measured shift was compared for Sn.", "limits": "There is no silicon channel, gate metal or fixed charge, and the layer was put at the interface by hand. The potentials have no explicit long-range electrostatics. PET-MAD's energies favour large dipoles more than r²SCAN's do, so it probably exaggerates differences between layers. The slab's free faces can set its gap. The melt's height is fixed by an assumed volume for each oxide, which the added thickness mostly repeats.", "note": "This is one small glass. Its step scatters from glass to glass by 0.6 to 1.2 V, depending on the layer, so only the mean of many is a prediction. A state's shares are as the DFT code divides it among the atoms, and another division would give other shares.", "zero_of_the_shifts": "The blank only adds HfO₂ to HfO₂, which should shift nothing, yet its vacuum step lies 0.21 ± 0.05 V from that of the stack with no layer, for an unknown cause. So the zero of these shifts is unsure by about that much, and those from the blank were mostly more negative than the measured ones.", "threshold_shift_of_all_cells_V": {"mean": 0.028, "standard_error": 0.079, "cells": 119, "mean_from_the_stack_with_no_layer": 0.277}, "r2SCAN": {"vacuum_step_hafnia_less_silica_eV": -0.61, "slab_gap_eV": 1.941, "highest_filled_state_shares": {"O": 0.95, "Si": 0.0, "Hf": 0.05, "Ga": 0.0, "Sn": 0.0}, "lowest_empty_state_shares": {"O": 0.5, "Si": 0.0, "Hf": 0.04, "Ga": 0.01, "Sn": 0.45}, "threshold_shift_V": -1.122, "largest_force_left_eV_per_angstrom": 0.175, "dopants": {"Ga": {"effective_coordination_number": 4.07, "oxygen_bond_angstrom": 1.862, "share_of_its_oxygens_on_Si": 0.22, "share_of_its_oxygens_on_Hf": 0.78}, "Sn": {"effective_coordination_number": 4.92, "oxygen_bond_angstrom": 2.036, "share_of_its_oxygens_on_Si": 0.2, "share_of_its_oxygens_on_Hf": 0.8}}, "Si_O_Si_bridges": 45, "oxygens_on_one_Si": 6, "O_O_bonds": 0}, "structure_from_the_learned_potentials": {"cell_angstrom": [10.5, 10.5, 28.0], "elements": "O O O O Si O O Si Si Si O O Si O O O O Si Si O O O O O Si Si O Si O O O O O Si Si Si O Si Si Si Si O O O O O O Si O O O O O O O O O O Si Si Si O O Si O O Si O O O Si O O O O O Hf O O Hf O O O O Hf O O O O O O O Hf O Hf O Hf O O Hf O O Hf Hf Hf Hf O Hf Hf O O Hf O O Hf O O O O O O Hf Hf O Hf O O O O O Hf Hf Hf O O Hf O Hf O O Hf O O O Ga Sn O O O O O Ga Sn O O", "tags": "10110100000110001001000101100101011111111000110110010101111011101001000121111222212212211111221112221112111221121212212121112112121222221221122211111111111", "positions_angstrom": [[4.1, 6.31, 12.445], [8.428, 9.501, 7.534], [1.346, 2.592, 9.666], [0.881, 4.354, 15.06], [6.46, 1.243, 6.058], [6.718, 5.194, 14.084], [7.334, 5.438, 5.775], [0.918, 10.482, 6.572], [5.293, 10.36, 8.303], [8.407, 6.592, 6.233], [3.147, 2.494, 6.141], [8.714, 4.649, 12.388], [7.608, 9.463, 11.2], [2.041, 4.934, 6.111], [6.105, 4.55, 8.025], [6.341, 0.931, 7.65], [5.003, 10.345, 9.884], [0.314, 2.493, 8.385], [7.405, 8.448, 8.23], [1.941, 9.585, 10.311], [0.814, 1.424, 7.295], [8.409, 8.034, 5.403], [5.873, 8.886, 7.841], [4.658, 5.372, 10.054], [0.693, 5.272, 6.979], [4.71, 9.3, 11.092], [5.209, 1.359, 12.224], [3.574, 0.929, 6.186], [9.287, 2.164, 8.778], [5.314, 2.787, 9.848], [3.861, 0.274, 7.662], [2.97, 5.248, 16.746], [2.281, 0.068, 5.674], [0.624, 9.334, 9.389], [9.782, 9.41, 13.493], [9.916, 4.058, 11.495], [7.918, 2.738, 13.924], [0.777, 6.358, 9.783], [9.116, 1.295, 10.16], [7.382, 4.036, 13.18], [1.94, 10.128, 11.851], [7.872, 6.982, 7.726], [10.147, 10.115, 5.624], [5.003, 0.852, 5.388], [6.128, 9.276, 11.932], [0.098, 7.854, 9.814], [0.218, 3.897, 7.644], [5.033, 2.739, 11.47], [3.427, 3.184, 11.447], [9.927, 5.966, 6.208], [1.153, 6.205, 8.207], [2.174, 6.309, 10.605], [7.592, 0.254, 5.398], [8.751, 9.025, 12.238], [3.555, 4.084, 8.152], [7.79, 0.52, 10.677], [4.288, 7.91, 10.422], [6.112, 3.764, 12.121], [1.897, 2.701, 11.229], [6.264, 4.364, 6.393], [3.782, 6.427, 10.909], [10.148, 0.034, 9.909], [10.234, 5.212, 10.335], [4.898, 4.13, 9.065], [9.418, 2.513, 11.182], [6.743, 2.852, 5.943], [3.355, 4.049, 6.526], [0.934, 3.741, 12.041], [0.94, 9.397, 7.776], [4.732, 4.597, 5.838], [8.635, 9.6, 5.925], [7.563, 8.544, 9.848], [4.55, 9.552, 20.797], [8.097, 10.197, 16.52], [0.794, 0.893, 18.849], [3.103, 1.329, 14.438], [10.23, 4.189, 16.718], [7.318, 0.806, 22.556], [2.021, 9.551, 20.59], [0.778, 2.553, 22.179], [7.318, 7.809, 22.568], [7.328, 7.689, 16.573], [7.318, 4.302, 22.562], [4.875, 4.307, 22.605], [4.727, 0.444, 13.956], [4.875, 7.801, 22.607], [4.554, 2.555, 20.791], [5.369, 6.325, 17.825], [8.505, 0.799, 19.046], [8.481, 4.337, 19.019], [6.191, 1.136, 18.09], [1.77, 1.222, 11.864], [6.023, 2.553, 22.185], [9.797, 9.552, 20.799], [2.514, 3.005, 15.318], [2.674, 7.766, 18.848], [4.488, 0.484, 17.135], [4.876, 0.805, 22.607], [7.27, 6.062, 20.607], [6.022, 9.552, 22.188], [6.227, 4.008, 17.887], [2.708, 10.082, 16.894], [7.552, 2.55, 18.45], [0.773, 6.053, 22.181], [1.965, 2.382, 18.456], [1.618, 9.638, 18.428], [1.043, 2.461, 16.634], [3.435, 7.803, 21.076], [6.018, 6.054, 22.188], [3.295, 4.326, 19.012], [8.723, 5.651, 16.787], [8.682, 7.805, 21.09], [3.603, 4.33, 14.317], [7.268, 9.554, 20.603], [7.352, 5.945, 18.275], [4.552, 6.055, 20.788], [10.131, 4.307, 22.61], [5.427, 9.273, 17.942], [2.072, 7.806, 22.554], [10.485, 8.837, 17.662], [9.798, 6.057, 20.795], [1.941, 5.93, 18.396], [7.404, 9.742, 18.315], [3.422, 0.867, 18.962], [3.438, 4.304, 21.073], [4.796, 9.546, 15.394], [5.959, 1.315, 15.241], [2.025, 2.556, 20.59], [3.695, 2.588, 16.953], [2.072, 4.3, 22.547], [5.398, 7.853, 16.429], [3.44, 0.803, 21.074], [8.686, 4.305, 21.088], [10.132, 0.805, 22.608], [9.801, 2.557, 20.796], [0.777, 9.551, 22.18], [8.229, 7.79, 18.9], [8.689, 0.804, 21.085], [2.072, 0.801, 22.544], [4.48, 6.773, 15.083], [9.453, 7.672, 16.5], [2.022, 6.06, 20.595], [10.129, 7.801, 22.612], [7.274, 2.559, 20.601], [4.954, 5.513, 13.841], [2.194, 6.164, 14.879], [0.729, 4.205, 18.472], [0.81, 9.482, 12.799], [3.548, 9.745, 12.23], [9.806, 8.246, 14.622], [0.594, 6.347, 16.895], [4.512, 4.512, 17.588], [8.038, 1.29, 15.291], [9.302, 0.342, 14.041], [8.678, 2.672, 16.698]]}, "structure_after_r2SCAN": {"cell_angstrom": [10.5, 10.5, 28.0], "elements": "O O O O Si O O Si Si Si O O Si O O O O Si Si O O O O O Si Si O Si O O O O O Si Si Si O Si Si Si Si O O O O O O Si O O O O O O O O O O Si Si Si O O Si O O Si O O O Si O O O O O Hf O O Hf O O O O Hf O O O O O O O Hf O Hf O Hf O O Hf O O Hf Hf Hf Hf O Hf Hf O O Hf O O Hf O O O O O O Hf Hf O Hf O O O O O Hf Hf Hf O O Hf O Hf O O Hf O O O Ga Sn O O O O O Ga Sn O O", "tags": "10110100000110001001000101100101011111111000110110010101111011101001000121111222212212211111221112221112111221121212212121112112121222221221122211111111111", "positions_angstrom": [[4.065, 6.378, 12.406], [8.428, 9.501, 7.534], [1.348, 2.594, 9.669], [1.041, 4.459, 15.022], [6.46, 1.243, 6.058], [6.697, 5.256, 14.123], [7.334, 5.438, 5.775], [0.918, 10.482, 6.572], [5.293, 10.36, 8.303], [8.407, 6.592, 6.233], [3.147, 2.494, 6.141], [8.7, 4.674, 12.396], [7.626, 9.48, 11.182], [2.041, 4.934, 6.111], [6.105, 4.55, 8.025], [6.341, 0.931, 7.65], [5.034, 10.369, 9.885], [0.314, 2.493, 8.385], [7.405, 8.448, 8.23], [1.984, 9.632, 10.255], [0.814, 1.424, 7.295], [8.409, 8.034, 5.403], [5.873, 8.886, 7.841], [4.662, 5.372, 10.057], [0.693, 5.272, 6.979], [4.74, 9.294, 11.047], [5.31, 1.381, 12.175], [3.574, 0.929, 6.186], [9.287, 2.164, 8.778], [5.354, 2.818, 9.871], [3.861, 0.274, 7.662], [3.219, 5.133, 16.749], [2.281, 0.068, 5.674], [0.634, 9.355, 9.382], [9.867, 9.45, 13.413], [9.908, 4.074, 11.497], [7.941, 2.803, 14.006], [0.773, 6.378, 9.774], [9.121, 1.308, 10.159], [7.387, 4.074, 13.228], [1.997, 10.15, 11.794], [7.872, 6.982, 7.726], [10.147, 10.115, 5.624], [5.003, 0.852, 5.388], [6.137, 9.292, 11.944], [0.11, 7.879, 9.827], [0.218, 3.897, 7.644], [5.046, 2.772, 11.477], [3.436, 3.188, 11.455], [9.927, 5.966, 6.208], [1.153, 6.205, 8.207], [2.179, 6.339, 10.582], [7.592, 0.254, 5.398], [8.77, 9.064, 12.23], [3.555, 4.084, 8.152], [7.793, 0.533, 10.672], [4.326, 7.917, 10.362], [6.056, 3.832, 12.212], [1.901, 2.711, 11.221], [6.264, 4.364, 6.393], [3.779, 6.454, 10.852], [10.159, 0.047, 9.928], [10.245, 5.233, 10.352], [4.898, 4.13, 9.065], [9.394, 2.536, 11.183], [6.743, 2.852, 5.943], [3.355, 4.049, 6.526], [0.926, 3.731, 12.047], [0.94, 9.397, 7.776], [4.732, 4.597, 5.838], [8.635, 9.6, 5.925], [7.561, 8.548, 9.852], [4.766, 9.595, 20.702], [8.371, 10.009, 16.469], [1.014, 0.921, 18.724], [3.375, 1.245, 14.4], [10.322, 4.113, 16.675], [7.535, 0.848, 22.462], [2.238, 9.593, 20.496], [0.995, 2.595, 22.084], [7.535, 7.851, 22.473], [7.394, 7.475, 16.357], [7.535, 4.344, 22.468], [5.092, 4.349, 22.51], [4.951, 0.302, 13.828], [5.092, 7.843, 22.513], [4.771, 2.597, 20.697], [5.528, 6.276, 17.773], [8.712, 0.838, 18.936], [8.688, 4.355, 18.866], [6.39, 1.119, 17.986], [1.809, 1.236, 11.877], [6.24, 2.596, 22.09], [10.014, 9.594, 20.705], [2.693, 2.871, 15.244], [2.978, 7.799, 18.753], [4.672, 0.466, 16.996], [5.093, 0.848, 22.513], [7.486, 6.104, 20.512], [6.239, 9.595, 22.094], [6.491, 3.999, 17.653], [2.905, 10.083, 16.792], [7.727, 2.56, 18.413], [0.99, 6.096, 22.086], [2.184, 2.384, 18.398], [1.846, 9.644, 18.369], [1.229, 2.48, 16.527], [3.652, 7.845, 20.981], [6.235, 6.096, 22.094], [3.511, 4.348, 18.937], [9.215, 5.836, 16.815], [8.899, 7.847, 20.995], [3.559, 4.393, 14.217], [7.485, 9.597, 20.508], [7.563, 5.988, 18.164], [4.769, 6.097, 20.694], [10.348, 4.349, 22.515], [5.615, 9.248, 17.774], [2.288, 7.848, 22.46], [10.705, 8.786, 17.74], [10.015, 6.099, 20.7], [2.207, 5.994, 18.348], [7.545, 9.814, 18.32], [3.648, 0.922, 18.839], [3.655, 4.346, 20.978], [4.973, 9.4, 15.221], [6.156, 1.143, 15.198], [2.242, 2.598, 20.496], [3.912, 2.574, 16.817], [2.289, 4.342, 22.453], [5.494, 7.795, 16.379], [3.657, 0.846, 20.979], [8.903, 4.348, 20.993], [10.348, 0.847, 22.513], [10.018, 2.599, 20.701], [0.994, 9.593, 22.086], [8.362, 7.85, 18.705], [8.906, 0.847, 20.99], [2.288, 0.843, 22.45], [4.244, 6.818, 14.986], [9.543, 7.893, 16.459], [2.239, 6.102, 20.5], [10.346, 7.844, 22.517], [7.491, 2.601, 20.507], [4.963, 5.542, 13.72], [2.414, 5.96, 15.126], [0.924, 4.344, 18.302], [0.878, 9.467, 12.721], [3.592, 9.75, 12.18], [9.916, 8.314, 14.552], [1.21, 6.735, 16.527], [4.764, 4.455, 17.556], [8.186, 1.219, 15.26], [9.452, 0.412, 13.961], [8.881, 2.595, 16.631]]}, "run_times": ["melt and quench of 2 cells with the learned potential PET-MAD, 64 runs (155 atoms): 1,915 to 4,981 s each on 4 vCPUs (AMD EPYC, Intel Xeon).", "r²SCAN relaxation, 128 runs (155 atoms): 108 to 999 s each on 16 vCPUs (AMD EPYC, Intel Xeon).", "HSE06 single point, 4 runs (155 atoms): 549 to 798 s each on 16 vCPUs (AMD EPYC, Intel Xeon)."]}